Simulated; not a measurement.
{"series": "Permittivity and gap: perovskite CaTiO₃ with 1 K for Ca and 1 M for Ti in 8 formula units, with its cations in a quasi-random order, stress-free", "what_changes": "M", "about": "These values are gathered from the members' own records, and the series may have further members that aren't given here. A pair of members is compared in the methods that have both. The methods disagree on it if two put it in opposite orders, each by more than any stated margin, and it's otherwise too close to tell if one is within that margin. Signs are counted likewise. A percentage is null where the mean size is within the margin. Agreement between methods doesn't show that they're right.", "quantities": [{"quantity": "1000 over the mean static permittivity", "methods_and_checks": ["DFT in VASP at 0 K, in small ordered cells, from structures that the learned potential PET-MAD proposed. Each functional has its own relaxations. A ferroelectric cell's permittivity is that of one frozen domain. So a dopant or strain that makes it more polar can lower it here, and yet raise it at room temperature, by bringing the Curie point nearer. No such permittivity has a check against measurements. Of the checks against measurements that bear on such cells, r²SCAN+rVV10 passed 2 and missed 3, as the members' records say. It missed the check of changes with doping and alloying. A doped cell is one arrangement in one shape of cell, either of which can decide the sign of a change. Undoped CaTiO₃'s permittivity in r²SCAN+rVV10 is about 290 to 590 along its axes, against a measured 170 at room temperature (quoted by Železný and others)."], "members": [{"member": "Nb", "note": "By formal charges, its ions' shifts give a polarisation in µC/cm² of 12.9 in r²SCAN+rVV10, 14 in PBEsol and 9.1 in the LDA. Its own record lists a doubt.", "r²SCAN+rVV10": 5.6, "PBEsol": 5.8, "LDA": 3.9}, {"member": "Ta", "note": "Its own record lists a doubt.", "r²SCAN+rVV10": 5.7, "PBEsol": 6.0}]}, {"quantity": "the permittivity between fields of ±1 MV/cm along the most polarisable axis", "methods_and_checks": ["DFT in VASP at 0 K, in small ordered cells, from structures that the learned potential PET-MAD proposed. Each functional has its own relaxations. Of the checks against measurements that bear on such cells, r²SCAN+rVV10 passed none and missed 1, as the members' records say. A doped cell is one arrangement in one shape of cell, either of which can decide the sign of a change."], "members": [{"member": "Nb", "note": "Its own record lists a doubt.", "r²SCAN+rVV10": 174.0, "PBEsol": 184.0, "LDA": 144.0}, {"member": "Ta", "note": "Its own record lists a doubt.", "r²SCAN+rVV10": 165.0, "PBEsol": 176.0}]}, {"quantity": "the gap, in eV", "methods_and_checks": ["DFT in VASP at 0 K, in small ordered cells, from structures that the learned potential PET-MAD proposed. Each functional has its own relaxations, but for the hybrids and any G₀W₀, which are on the r²SCAN+rVV10 structures. Of the checks against measurements that bear on such cells, HSE06 passed 1 and missed none, as the members' records say. A doped cell is one arrangement in one shape of cell, either of which can decide the sign of a change."], "members": [{"member": "Nb", "note": "Its own record lists a doubt.", "r²SCAN+rVV10": 2.7, "PBEsol": 2.35, "LDA": 2.3, "HSE06": 3.84, "dielectric-dependent hybrid": 3.79}, {"member": "Ta", "note": "Its own record lists a doubt.", "r²SCAN+rVV10": 2.72, "PBEsol": 2.37, "LDA": 2.33, "HSE06": 3.88, "dielectric-dependent hybrid": 3.85}], "agreement": {"margin": 0.02, "all methods": {"on_each_member's_sign": {"agree": 2, "disagree": 0}, "on_each_pair's_order": {"agree": 0, "disagree": 0, "too_close_to_tell": 1}}, "PBEsol against r²SCAN+rVV10": {"on_each_member's_sign": {"agree": 2, "disagree": 0}, "on_each_pair's_order": {"agree": 0, "disagree": 0, "too_close_to_tell": 1}, "mean_difference": -0.35, "mean_absolute_difference_as_percent_of_the_mean_size": 12.9, "mean_absolute_difference_in_changes_between_members_as_percent_of_their_mean_size": 0.0}, "LDA against r²SCAN+rVV10": {"on_each_member's_sign": {"agree": 2, "disagree": 0}, "on_each_pair's_order": {"agree": 0, "disagree": 0, "too_close_to_tell": 1}, "mean_difference": -0.395, "mean_absolute_difference_as_percent_of_the_mean_size": 14.6, "mean_absolute_difference_in_changes_between_members_as_percent_of_their_mean_size": 50.0}, "HSE06 against r²SCAN+rVV10": {"on_each_member's_sign": {"agree": 2, "disagree": 0}, "on_each_pair's_order": {"agree": 0, "disagree": 0, "too_close_to_tell": 1}, "mean_difference": 1.15, "mean_absolute_difference_as_percent_of_the_mean_size": 42.4, "mean_absolute_difference_in_changes_between_members_as_percent_of_their_mean_size": 100.0}, "dielectric-dependent hybrid against r²SCAN+rVV10": {"on_each_member's_sign": {"agree": 2, "disagree": 0}, "on_each_pair's_order": {"agree": 0, "disagree": 0, "too_close_to_tell": 1}, "mean_difference": 1.11, "mean_absolute_difference_as_percent_of_the_mean_size": 41.0, "mean_absolute_difference_in_changes_between_members_as_percent_of_their_mean_size": 200.0}}}]}